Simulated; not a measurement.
{"title": "SiCl₄ leaving (*Si)SiCl₃, with a neighbour's Cl, on Si(100)-(2×1), with one Cl on each dimer atom (after 2 Cl₂)", "sort": "elimination of a saturated product", "process": "chemical etching, by neutral molecules or atoms in a vacuum, with no ions, light or solvent", "equation": "(*Si)SiCl₃ + *Si–Cl → *Si–*Si + SiCl₄(g)", "notation": "A star marks an atom that is bound to the rest of the solid, a dot a dangling bond, and (g) one molecule or atom in the gas.", "surface": "Si(100)-(2×1), with one Cl on each dimer atom. The surface had already been through (*Si)₂(*SiCl)SiCl + Cl₂(g) → (*Si)₂SiCl₂ + *SiCl₂. Then came (*Si)₂SiCl₂ + Cl₂(g) → (*Si)SiCl₃ + *SiCl. Each earlier step gave the lowest such product that a search found, whatever its barrier.", "series": [{"series": "A surface atom takes a neighbour's end group (the surface: Si(100)-(2×1), with one Cl on each dimer atom; the site: 1; the atom's end groups: Cl₃; the atom's bonds to the solid: 1; the earlier steps: 2 × Cl₂; the group that moves: Cl)", "what_changes": "the reacting element", "here": "Si"}, {"series": "A surface atom takes a neighbour's end group (the surface: Si(100)-(2×1), with one Cl on each dimer atom; the site: 1; the atom's end groups: Cl₃; the atom's bonds to the solid: 1; the earlier steps: 2 × Cl₂; the group that moves: Cl)", "what_changes": "the atom's replaced neighbours", "here": "none"}, {"series": "A surface atom takes a neighbour's end group (the atom's end groups: Cl₃; the atom's bonds to the solid: 1; the earlier steps: 2 × Cl₂; the group that moves: Cl)", "what_changes": "the surface and its site", "here": "Si(100)-(2×1), with one Cl on each dimer atom; site 1; (*Si)SiCl₃"}, {"series": "A surface atom takes a neighbour's end group (the surface: Si(100)-(2×1), with one X on each dimer atom; the site: 1; the atom's end groups: X₃; the atom's bonds to the solid: 1; the earlier steps: 2 × X₂; the group that moves: X)", "what_changes": "the halogen X", "here": "Cl"}], "method": {"slab": "The slab was cut from the bulk crystal, with 7 atomic layers and an H-capped back. The lowest 2 layers and their H are held. For this record DFT relaxed all but the 32 held atoms of the slab's 84 (Si₅₆H₁₆Cl₁₂), in a periodic cell of 10.87 by 10.87 Å at 90° (1.18 nm²) that is 27.5 Å high.", "dft": "Plane-wave PAW DFT, with a cutoff of 510 eV (around which the plane waves fade out), a 2×2 mesh of k-points shifted from Γ by 0.5 and 0.5 of a step, Gaussian smearing of 0.01 eV and a dipole correction. Each gas is one molecule in a box, at the same cutoff. Structures were converged on r²SCAN+rVV10's own forces, to 0.03 eV/Å unless a doubt says otherwise, by our optimiser, in which a learned potential only chooses the next point. Each energy is then a single point with a search for lower electronic states, magnetic ones included. The values in HSE06-D3(BJ), rev-vdW-DF2 and RPBE are such single points on r²SCAN+rVV10's structures, and not those methods' own minima or saddles. RPBE has no dispersion term, so can put a state that dispersion binds, as it does a large adsorbed molecule, far too high.", "search": "Paths were searched with the potential PET-MAD (PET-MAD-S 1.6, learned from r²SCAN without spin), with D3(BJ) added. From 3 choices of reacting atoms it relaxed 97 poses with the bonds half made, tried to climb from 3 of them to saddles, and drove the bonds from 10 other starts, and found 7 paths, repeats included. 5 of the lowest paths were then tried in DFT. The record gives the lowest, preferring those without side reactions. Each saddle has a negative curvature in DFT, and was followed down on both sides. A lower path, or another reaction altogether, may exist. Beside those counts, a second search from 23 new starts, with another learned potential, offered DFT two further paths. The lowest product was also sought by a second search, from new starts.", "clusters": "A value “on a cluster” is the slab's in HSE06-D3(BJ), plus the named method's less HSE06-D3(BJ)'s on H13Cl5Si9, which is cut from each structure around the reacting atoms, with H on its 13 cut bonds. A gas is its own cluster. Those runs are the DFT code's, all-electron and scalar-relativistic, with the functionals in x2c-TZVPPall with added diffuse functions, and with no counterpoise correction. Whatever the cluster leaves out, such as most of a molecule's binding by dispersion, stays the hybrid's. As a test of the cut, the change from r²SCAN+rVV10 to HSE06-D3(BJ) in the reaction energy differs by 0.20 eV between cluster and slab, or 36% of that value. The lowest product has a cluster of its own, around its reacting atoms and any other changed bonds, which is cut from the surface before the step too. No test of that cut is given.", "zero_point_terms": "They are harmonic, from the vibrations of 13 atoms at and around the reacting bonds, with all the others held."}, "known_errors": ["Against seven measured activation energies of eliminations from silanes, halodisilanes and germanes in the gas, r²SCAN+rVV10 with zero-point terms was off by 0.18 eV on average (8%), and missed our mark on the changes between like reactions (0.28 eV off, or about 100% of their mean size). On those molecules ωB97M-V (7%) and CCSD(T) (5%) met our marks. Taking SiF₂, SiCl₂, GeCl₂ or GeBr₂ out of a whole dimer on a perfect (100) terrace needed about twice the energy that their measured desorption temperatures imply (2.1 eV or 93% more, for an assumed prefactor of 10¹⁴ per second), which missed our mark, so a real face probably loses them by another route.", "In a random 44 steps with a whole barrier, a harder search from another seed moved that by a mean 0.04 eV (3%), and lowered no highest saddle by over 0.05 eV, but in two it found only a barrier 0.3 or 0.5 eV (5 or 48%) higher. Of eight with a partial or stray path, it lowered one by 1.05 eV (75% of those barriers' mean). Of 11 with no barrier, it gave a saddle in one. ", "Energies are electronic ones, extrapolated to no smearing, with no zero-point, thermal or entropy terms and no spin–orbit coupling. They hold for this slab and coverage, and the slab's size wasn't varied for this case.", "A surface that earlier steps prepared may not be in its lowest form. ", "The earlier steps leave the group in a pit, where its neighbours' new atoms can press on it, and its leaving relieves that strain. "], "doubts": ["Some of these results are doubtful; see the notes after them."], "reacting_bonds": {"mechanism_searched": "The reacting Si atom takes Cl from a nearby atom, and leaves. The two atoms that lose a bond are free to join.", "site_and_mechanism": "from a nearby atom", "bonds_to_form": ["Si49–Cl82"], "bonds_to_break": ["Si52–Cl82", "Si49–Si41"], "pairs_that_the_search_drew_together": ["Si52–Si41"]}, "outcome": "Two saddles were found on the path.", "values": [{"quantity": "barrier", "definition": "The energy of saddle 1 less that of the surface before the step. It's the path's largest rise from a minimum to a later saddle. Each method takes its own largest such value, among the sound states that it calculated, so in RPBE it's from intermediate 1 to saddle 2.", "eV": {"r²SCAN+rVV10": 0.42, "HSE06-D3(BJ)": 0.5, "rev-vdW-DF2": 0.31, "RPBE": 0.11, "ωB97M-V on a cluster": null}, "agreement": "The slab's 3 methods with dispersion span 0.19 eV, or 45% of r²SCAN+rVV10's value.", "zero_point_term_to_add_eV": {"r²SCAN+rVV10": -0.03}}, {"quantity": "reverse barrier", "definition": "The energy of saddle 1 less that of the path's end. It's the largest such rise on the way back from the path's end.", "eV": {"r²SCAN+rVV10": 1.09, "HSE06-D3(BJ)": 1.02, "rev-vdW-DF2": 0.85, "RPBE": 2.16, "ωB97M-V on a cluster": null}, "agreement": "The slab's 3 methods with dispersion span 0.24 eV, or 22% of r²SCAN+rVV10's value.", "zero_point_term_to_add_eV": {"r²SCAN+rVV10": -0.01}}, {"quantity": "largest rise", "definition": "Each method's own largest rise from one state to a later one, between the reactants and the products, among the states that it calculated. In r²SCAN+rVV10 it's from the surface before the step to saddle 1.", "eV": {"r²SCAN+rVV10": 0.42, "HSE06-D3(BJ)": 0.5, "rev-vdW-DF2": 0.31, "RPBE": 0.11, "ωB97M-V on a cluster": null}, "agreement": "The slab's 3 methods with dispersion span 0.19 eV, or 45% of r²SCAN+rVV10's value.", "zero_point_term_to_add_eV": {"r²SCAN+rVV10": -0.03}}, {"quantity": "reaction energy", "definition": "The energy of the products apart less that of the surface before the step. It's negative where the step releases energy. The surface after is the lowest of 2 relaxed forms.", "eV": {"r²SCAN+rVV10": -0.55, "HSE06-D3(BJ)": -0.23, "rev-vdW-DF2": -0.6, "RPBE": -2.95, "ωB97M-V on a cluster": -0.24}, "agreement": "The slab's 3 methods with dispersion agree on the sign, and span 0.37 eV, or 67% of r²SCAN+rVV10's value. RPBE, without dispersion, has the same sign as r²SCAN+rVV10.", "zero_point_term_to_add_eV": {"r²SCAN+rVV10": -0.04}}, {"quantity": "reaction energy to the lowest product found", "definition": "The energy with the Cl taken from Si48 in place of Si52, to the lowest product of a separate search over sites and conformers, which a learned potential proposed and DFT relaxed. No path to that product was calculated. This case's series take this value. Its route or site: from a nearby atom. In it Si41 is bonded to Si37, Si34 and Si50; Si48 is bonded to Si36, Si33 and Si56.", "eV": {"r²SCAN+rVV10": -1.0, "HSE06-D3(BJ)": -0.73, "rev-vdW-DF2": -1.05, "RPBE": -3.35, "ωB97M-V on a cluster": -0.65}, "agreement": "The slab's 3 methods with dispersion agree on the sign, and span 0.32 eV, or 32% of r²SCAN+rVV10's value. RPBE, without dispersion, has the same sign as r²SCAN+rVV10."}, {"quantity": "reaction energy before anything leaves", "definition": "The energy of the path's end less that of the surface before the step.", "eV": {"r²SCAN+rVV10": -0.67, "HSE06-D3(BJ)": -0.51, "rev-vdW-DF2": -0.54, "RPBE": -2.37, "ωB97M-V on a cluster": null}, "agreement": "The slab's 3 methods with dispersion agree on the sign, and span 0.16 eV, or 24% of r²SCAN+rVV10's value. RPBE, without dispersion, has the same sign as r²SCAN+rVV10.", "zero_point_term_to_add_eV": {"r²SCAN+rVV10": -0.03}}, {"quantity": "desorption energy of what leaves", "definition": "The energy of the products apart less that of the path's end. It includes the surface's relaxation afterwards, and no barrier to it was searched for. In r²SCAN+rVV10 its surface after the step lies 0.45 eV above the lowest product found, so a better way to the gas may need up to that much less.", "eV": {"r²SCAN+rVV10": 0.12, "HSE06-D3(BJ)": 0.29, "rev-vdW-DF2": -0.06, "RPBE": -0.58, "ωB97M-V on a cluster": null}, "agreement": "The slab's 3 methods with dispersion disagree on the sign, and span 0.35 eV, or 292% of r²SCAN+rVV10's value. RPBE, without dispersion, has the opposite sign to r²SCAN+rVV10.", "zero_point_term_to_add_eV": {"r²SCAN+rVV10": -0.01}}], "rate_constants": {"about": "log₁₀ of rates in s⁻¹ over one saddle at one site, by harmonic transition-state theory. Each takes its method's energies, and r²SCAN+rVV10's quantum vibrations of the atoms that the zero-point terms cover, with those under 50 cm⁻¹ raised to that. The spread is that of the methods with dispersion. It isn't the whole error, since tunnelling, other paths, anharmonic motion and the other atoms' entropy are left out. None is given where a barrier is too low for the theory, or from a molecule that the method binds by under 3kT. They haven't been checked against measurements, and aren't rates of growth or etching.", "tables": [{"of": "From the surface before the step over saddle 1.", "rates": [{"celsius": 25, "log10_per_second": {"r²SCAN+rVV10": 6.7, "HSE06-D3(BJ)": 5.3, "rev-vdW-DF2": 8.4, "RPBE": null}, "spread_in_decades": 3.1}, {"celsius": 250, "log10_per_second": {"r²SCAN+rVV10": 9.7, "HSE06-D3(BJ)": 8.9, "rev-vdW-DF2": 10.7, "RPBE": null}, "spread_in_decades": 1.8}, {"celsius": 600, "log10_per_second": {"r²SCAN+rVV10": 11.3, "HSE06-D3(BJ)": 10.8, "rev-vdW-DF2": 11.9, "RPBE": null}, "spread_in_decades": 1.1}]}, {"of": "Backwards from the path's end over saddle 1.", "rates": [{"celsius": 25, "log10_per_second": {"r²SCAN+rVV10": -6.6, "HSE06-D3(BJ)": -5.4, "rev-vdW-DF2": null, "RPBE": null}}, {"celsius": 250, "log10_per_second": {"r²SCAN+rVV10": null, "HSE06-D3(BJ)": 1.9, "rev-vdW-DF2": null, "RPBE": null}}, {"celsius": 600, "log10_per_second": {"r²SCAN+rVV10": null, "HSE06-D3(BJ)": 5.8, "rev-vdW-DF2": null, "RPBE": null}}]}]}, "notes": ["HSE06-D3(BJ)'s values, and those on a cluster that build on them, are less sure, since the program warned of saddle 1 and the surface after the step (dispersion reference change).", "ωB97M-V on a cluster gave no energy for saddle 1, intermediate 1, saddle 2 and the path's end. A closed shell or a doublet on the cluster can't stand for the slab's spin."], "states": {"about": "All of these are r²SCAN+rVV10's, unless a key names another method. An atom's number is its place in the cell, and a bonded neighbour is any atom within about 1.3 times the sum of the covalent radii, which at a saddle can be a mere contact. Energies count from the surface before the step, with any arriving gas far away. An imaginary wavenumber is from DFT's curvature along a direction that the optimiser's model gave, so its size is a lower limit. Bader's charges are left out where their basins were doubtful, and on a slab with covalent bonds between like atoms, where their signs can mislead. Löwdin's are on another scale, and are too positive by the electrons that their orbitals miss, as their mean shows. Atoms' moments are Hirshfeld's. A slab's gap and edges are those of the whole thin slab at its k-points, surface states and underside included, so they aren't the material's own. Those points omit Γ, so they can overstate even the slab's gap, and serve only to compare states. Where a molecule has no bound empty level, its LUMO is a state of its box. The dipole is the whole cell's, and is positive where its positive end is on top.", "in_order": [{"state": "the surface before the step", "is": "a minimum", "energy_eV": 0.0, "lengths_Å": {"Si49–Cl82": 2.86, "Si52–Cl82": 2.08, "Si49–Si41": 2.48, "Si52–Si41": 4.31}, "bonded_neighbours_Å": {"Si41": "Si50 2.38, Si37 2.43, Si34 2.46, Si49 2.48", "Si49": "Cl73 2.06, Cl81 2.07, Cl83 2.07, Si41 2.48", "Si52": "Cl76 2.04, Cl82 2.08, Si43 2.31, Si44 2.36", "Cl82": "Si52 2.08"}, "loewdin_charges_e": {"Si41": 0.02, "Si49": 0.86, "Si52": 0.64, "Cl82": -0.17, "mean of all atoms": 0.05}, "gap_eV": {"r²SCAN+rVV10": 1.65, "HSE06-D3(BJ)": 2.11}, "band_edges_from_the_vacuum_eV": {"r²SCAN+rVV10": {"highest_filled": -6.33, "lowest_empty": -4.67}, "HSE06-D3(BJ)": {"highest_filled": -6.66, "lowest_empty": -4.55}}, "dipole_e_Å": -0.72}, {"state": "the path's start", "is": "a minimum", "energy_eV": 0.0, "lengths_Å": {"Si49–Cl82": 2.86, "Si52–Cl82": 2.08, "Si49–Si41": 2.48, "Si52–Si41": 4.31}}, {"state": "saddle 1", "is": "a saddle", "energy_eV": 0.42, "lengths_Å": {"Si49–Cl82": 3.36, "Si52–Cl82": 2.04, "Si49–Si41": 3.4, "Si52–Si41": 4.46}, "angles_deg": {"Si52–Cl82–Si49": 131, "Si41–Si49–Cl82": 72}, "imaginary_wavenumber_per_cm": 152, "bonded_neighbours_Å": {"Si41": "Si50 2.33, Si34 2.43, Si37 2.44", "Si49": "Cl73 2.06, Cl81 2.06, Cl83 2.07", "Si52": "Cl82 2.04, Cl76 2.05, Si43 2.32, Si44 2.35", "Cl82": "Si52 2.04"}, "loewdin_charges_e": {"Si41": 0.07, "Si49": 0.76, "Si52": 0.66, "Cl82": -0.18, "mean of all atoms": 0.05}, "moments_muB": {"cell": 0.0, "Si49": -0.15, "Si41": 0.11}, "gap_eV": {"r²SCAN+rVV10": 1.02, "HSE06-D3(BJ)": 1.36}, "dipole_e_Å": -0.85}, {"state": "intermediate 1", "is": "a minimum", "energy_eV": -0.18, "lengths_Å": {"Si49–Cl82": 3.64, "Si52–Cl82": 2.05, "Si49–Si41": 5.2, "Si52–Si41": 4.39}, "bonded_neighbours_Å": {"Si41": "Si37 2.32, Si50 2.32, Si34 2.34", "Si49": "Cl81 2.04, Cl73 2.04, Cl83 2.04", "Si52": "Cl76 2.05, Cl82 2.05, Si44 2.34, Si43 2.34", "Cl82": "Si52 2.05"}, "loewdin_charges_e": {"Si41": 0.02, "Si49": 0.84, "Si52": 0.67, "Cl82": -0.2, "mean of all atoms": 0.05}, "moments_muB": {"cell": 0.0, "Si49": -0.6, "Si41": 0.5, "Cl81": -0.11, "Cl73": -0.11}, "gap_eV": {"r²SCAN+rVV10": 0.91, "HSE06-D3(BJ)": 1.24}, "dipole_e_Å": -0.76}, {"state": "saddle 2", "is": "a saddle", "energy_eV": 0.13, "lengths_Å": {"Si49–Cl82": 2.49, "Si52–Cl82": 2.23, "Si49–Si41": 5.63, "Si52–Si41": 4.33}, "angles_deg": {"Si52–Cl82–Si49": 158, "Si41–Si49–Cl82": 39}, "imaginary_wavenumber_per_cm": 206, "bonded_neighbours_Å": {"Si41": "Si37 2.31, Si50 2.32, Si34 2.34", "Si49": "Cl81 2.03, Cl83 2.03, Cl73 2.04, Cl82 2.49", "Si52": "Cl76 2.06, Cl82 2.23, Si44 2.33, Si43 2.34", "Cl82": "Si52 2.23, Si49 2.49"}, "loewdin_charges_e": {"Si41": 0.02, "Si49": 0.97, "Si52": 0.54, "Cl82": -0.18, "mean of all atoms": 0.05}, "moments_muB": {"cell": 0.0, "Si41": 0.49, "Si49": -0.32, "Si52": -0.17}, "gap_eV": {"r²SCAN+rVV10": 0.63, "HSE06-D3(BJ)": 0.88}, "dipole_e_Å": -0.57}, {"state": "the path's end", "is": "a minimum", "energy_eV": -0.67, "lengths_Å": {"Si49–Cl82": 2.03, "Si52–Cl82": 3.85, "Si49–Si41": 6.17, "Si52–Si41": 4.16}, "bonded_neighbours_Å": {"Si41": "Si37 2.31, Si50 2.32, Si34 2.34", "Si49": "Cl81 2.02, Cl83 2.02, Cl73 2.02, Cl82 2.03", "Si52": "Cl76 2.06, Si44 2.33, Si43 2.33", "Cl82": "Si49 2.03"}, "loewdin_charges_e": {"Si41": 0.02, "Si49": 1.17, "Si52": 0.35, "Cl82": -0.2, "mean of all atoms": 0.05}, "moments_muB": {"cell": 0.0, "Si52": -0.51, "Si41": 0.46}, "gap_eV": {"r²SCAN+rVV10": 0.91, "HSE06-D3(BJ)": 1.23}, "dipole_e_Å": -0.61}, {"state": "the surface after the step", "is": "a minimum", "lengths_Å": {"Si52–Si41": 2.7}, "bonded_neighbours_Å": {"Si41": "Si37 2.30, Si50 2.36, Si34 2.51, Si52 2.70", "Si52": "Cl76 2.06, Si44 2.34, Si43 2.46, Si41 2.70"}, "loewdin_charges_e": {"Si41": 0.03, "Si52": 0.4, "mean of all atoms": 0.04}, "gap_eV": {"r²SCAN+rVV10": 1.45, "HSE06-D3(BJ)": 1.88}, "band_edges_from_the_vacuum_eV": {"r²SCAN+rVV10": {"highest_filled": -6.2, "lowest_empty": -4.76}, "HSE06-D3(BJ)": {"highest_filled": -6.53, "lowest_empty": -4.65}}, "dipole_e_Å": -0.64}, {"state": "the leaving gas", "is": "a molecule of SiCl₄", "lengths_Å": {"Si49–Cl82": 2.02}, "bonded_neighbours_Å": {"Si49": "Cl73 2.02, Cl83 2.02, Cl82 2.02, Cl81 2.02", "Cl82": "Si49 2.02"}, "loewdin_charges_e": {"Si49": 1.19, "Cl82": -0.2, "mean of all atoms": 0.08}, "homo_lumo_gap_eV": {"r²SCAN+rVV10": 7.08, "HSE06-D3(BJ)": 7.89}}]}, "structures": {"about": "Positions in Å of the reacting groups and the atoms that hold them, with the vacuum along +z. The minima and saddles are r²SCAN+rVV10's. The slab is periodic in its plane, so two bonded atoms may be printed a cell apart.", "the path's start": "Si34 2.79 8.09 12.64; Si37 5.37 5.47 12.47; Si41 4.25 6.81 14.16; Si43 4.03 1.31 13.63; Si44 6.77 4.13 13.77; Si49 3.64 6.35 16.52; Si50 6.26 7.76 15.00; Si52 5.31 2.71 14.96; Cl73 3.25 8.35 16.80; Cl76 6.32 1.75 16.44; Cl81 5.39 5.76 17.44; Cl82 3.65 3.56 15.87; Cl83 2.27 5.55 17.85", "saddle 1": "Si34 2.80 8.13 12.55; Si37 5.32 5.49 12.49; Si41 4.20 6.92 14.12; Si43 4.04 1.34 13.63; Si44 6.75 4.16 13.78; Si49 3.65 6.64 17.46; Si50 6.18 7.78 14.98; Si52 5.35 2.70 14.98; Cl73 3.25 8.28 18.64; Cl76 6.55 1.59 16.21; Cl81 5.32 5.74 18.27; Cl82 3.94 3.54 16.20; Cl83 2.08 5.40 17.98", "saddle 2": "Si34 2.74 8.16 12.44; Si37 5.43 5.42 12.25; Si41 4.23 6.81 13.65; Si43 4.00 1.43 13.74; Si44 6.77 4.14 13.69; Si49 3.82 4.85 18.90; Si50 5.95 7.62 14.97; Si52 5.36 2.85 15.01; Cl73 2.53 6.42 18.94; Cl76 6.52 1.64 16.20; Cl81 5.54 5.30 19.88; Cl82 4.44 4.11 16.60; Cl83 2.95 3.20 19.72", "the path's end": "Si34 2.73 8.16 12.45; Si37 5.44 5.41 12.25; Si41 4.23 6.81 13.64; Si43 4.01 1.41 13.74; Si44 6.76 4.14 13.71; Si49 3.81 6.07 19.75; Si50 5.94 7.65 14.95; Si52 5.19 2.99 14.99; Cl73 2.66 7.63 19.16; Cl76 6.02 2.17 16.67; Cl81 5.60 6.76 20.37; Cl82 4.08 4.80 18.20; Cl83 2.88 5.10 21.26"}, "notes_on_the_results": {"doubts": ["The layer is crowded, with a Cl of the reacting atom 3.04 Å from another atom's, and the energies include that strain or its relief."]}, "run_times": ["search for the lowest product with the learned potential PET-MAD and D3(BJ), 3 runs (82 to 84 atoms): 160 to 240 s each on 16 vCPUs (AMD EPYC).", "r²SCAN+rVV10 relaxation, with the learned potential PET-MAD choosing the steps, 9 runs (79 to 84 atoms): 18 to 150 s each on 16 vCPUs (AMD EPYC, Intel Xeon).", "r²SCAN+rVV10 single point, with a search for lower electronic states, 16 runs (79 to 84 atoms): 49 to 540 s each on 16 vCPUs (AMD EPYC, Intel Xeon).", "r²SCAN+rVV10 relaxation of a molecule in the DFT code, with the learned potential PET-MAD choosing the steps, 3 runs (2 to 5 atoms): 10 to 34 s each on 8 vCPUs (AMD EPYC).", "r²SCAN+rVV10 single point of a molecule in the DFT code, with a search for lower electronic states, 3 runs (2 to 5 atoms): 13 to 35 s each on 8 vCPUs (AMD EPYC).", "relaxations with the learned potential PET-MAD and D3(BJ) (84 atoms): 289 s on 8 vCPUs (AMD EPYC).", "search for the step's paths with the learned potential PET-MAD and D3(BJ) (84 atoms): 2,164 s on 16 vCPUs (AMD EPYC).", "starts for a second search with the learned potential PET-MAD and D3(BJ) (84 atoms): 148 s on 8 vCPUs (Intel Xeon).", "searches for saddles and their ends with a learned potential, and not DFT (84 atoms): 42 s on one shared H100.", "single points on a second search's paths with the learned potential PET-MAD and D3(BJ) (84 atoms): 51 s on 4 vCPUs (Intel Xeon).", "r²SCAN+rVV10 search for saddles and their ends in the DFT code, with the learned potential PET-MAD choosing the steps (84 atoms): 5,771 s on 16 vCPUs (AMD EPYC).", "first guesses at the step's saddles with the learned potential PET-MAD and D3(BJ) (84 atoms): 207 s on 16 vCPUs (AMD EPYC).", "relaxations with a learned potential, and not DFT (79 atoms): 7 s on one shared H100.", "checks of the proposed structures with the learned potential PET-MAD and D3(BJ) (84 atoms): 30 s on 8 vCPUs (AMD EPYC).", "rev-vdW-DF2 single point, with a search for lower electronic states, 2 runs (79 to 84 atoms): 34 to 89 s each on 16 vCPUs (AMD EPYC).", "RPBE single point, with a search for lower electronic states, 2 runs (79 to 84 atoms): 31 to 78 s each on 16 vCPUs (AMD EPYC).", "HSE06-D3(BJ) single point, with a search for lower electronic states (79 atoms): 13 s on one H200.", "rev-vdW-DF2 single point of a molecule in the DFT code, with a search for lower electronic states (5 atoms): 12 s on 8 vCPUs (AMD EPYC).", "RPBE single point of a molecule in the DFT code, with a search for lower electronic states (5 atoms): 7 s on 8 vCPUs (AMD EPYC).", "HSE06-D3(BJ) single point of a molecule in the DFT code, with a search for lower electronic states (5 atoms): 13 s on 8 vCPUs (AMD EPYC).", "HSE06-D3(BJ) single point, with a search for lower electronic states (84 atoms): 16 s on one H100.", "rev-vdW-DF2 single points on 5 structures in the DFT code, with a search for lower electronic states (84 atoms): 569 s on 16 vCPUs (AMD EPYC).", "RPBE single points on 5 structures in the DFT code, with a search for lower electronic states (84 atoms): 564 s on 16 vCPUs (AMD EPYC).", "HSE06-D3(BJ) single points on 5 structures in the DFT code, with a search for lower electronic states (84 atoms): 77 s on one H200.", "r²SCAN+rVV10 force constants by finite differences in the DFT code, 6 runs (79 to 84 atoms): 468 to 5,721 s each on 16 vCPUs (AMD EPYC, Intel Xeon).", "r²SCAN+rVV10 force constants by finite differences in the DFT code (5 atoms): 55 s on 8 vCPUs (AMD EPYC).", "single points of a molecule or a capped cluster in HSE06-D3(BJ), ωB97M-V, r²SCAN+rVV10, in a triple-zeta basis, in the DFT code, 4 runs (5 to 29 atoms): 9 to 57 s each on 8 vCPUs (AMD EPYC, Intel Xeon).", "single points of a molecule or a capped cluster in HSE06-D3(BJ), ωB97M-V, r²SCAN+rVV10, in a triple-zeta basis, in the DFT code (34 atoms): 91 s on 16 vCPUs (Intel Xeon)."]}